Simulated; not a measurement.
{"formula": "LaIrGeP", "space_group": "P4/nmm", "property": "orbital make-up of the electronic states", "method": {"name": "r²SCAN, with Löwdin's projections of the states", "program": "our DFT code", "known_error": "In our tests on 61 crystals, our DFT code and VASP agreed within 0.05 eV on a centre and 1 point on a share nine times in ten, but another choice of orbitals often changes a share by 10 to 60% of itself, and typically moves a centre by 0.1 eV, or by 0.3 for an early metal's d and 0.7 for a metal's p."}, "notes": ["Our DFT code projects the states on free atoms' orbitals, made orthogonal by Löwdin's method, and our own script averages over energy, so counts and shares are approximate.", "A shell's centre is the mean energy of the middle 80% of its filled states, over all its element's atoms, and its marks are the means around their 10% and 90% points. Its count includes its share of the bonds, so a formally empty shell has one too.", "Energies are from the Fermi level, and states are counted down to −12 eV, or −17 for La 5d, Ge 4s, Ge 4p and P 3p. A shell may have gaps between its marks, so its centre is a mean and needn't be a level. Weight in a distant band can pull a mark far out, and the centre too.", "Densities of states are of both spins, and are converged to about 5%, except beside narrow peaks and in dips. Those at the Fermi level are averaged over about 0.1 eV, so beside a steep edge they take in its tail.", "The rest of the states lies in shells that aren't named, such as most elements' outer s, or in no orbital, as between the atoms. Most metals' empty p shells aren't projected on, so their neighbours' counts and shares take in part of that weight.", "The d shell of La is wide enough to take in part of the neighbours' states, so its weight in the filled states and at the Fermi level can be too high.", "The f shell of La is empty in the free atom, so its count is mixed in from other states, and its weight in the filled states and at the Fermi level depends much on the projection.", "These states are calculated without spin–orbit coupling, which would split Ir 5d."], "values": {"filled_shells": {"La 5d": {"electrons_per_atom": 2.0, "centre_eV": null, "lower_mark_eV": null, "upper_mark_eV": -0.8}, "La 4f": {"electrons_per_atom": 0.2, "centre_eV": -1.86, "lower_mark_eV": -5.5, "upper_mark_eV": -0.3}, "Ir 5d": {"electrons_per_atom": 8.1, "centre_eV": -3.2, "lower_mark_eV": -5.7, "upper_mark_eV": -1.5}, "Ge 4s": {"electrons_per_atom": 1.3, "centre_eV": -10.04, "lower_mark_eV": -11.7, "upper_mark_eV": -4.9}, "Ge 4p": {"electrons_per_atom": 2.7, "centre_eV": null, "lower_mark_eV": null, "upper_mark_eV": -1.8}, "P 3p": {"electrons_per_atom": 3.7, "centre_eV": -2.57, "lower_mark_eV": -5.1, "upper_mark_eV": -1.1}}, "states_at_the_fermi_level_per_eV_per_atom": 0.34, "mean_states_per_eV_per_atom_in_ranges_from_the_fermi_level": {"−1.5 to 0 eV": 0.38, "−0.3 to 0 eV": 0.34, "0 to 0.3 eV": 0.3, "0 to 1.5 eV": 0.4}, "shares_at_the_fermi_level_percent": {"Ir 5d": 25, "La 5d": 24, "P 3p": 19, "Ge 4p": 11, "La 4f": 6, "Ge 4s": 6, "the rest": 9}, "states_at_the_fermi_level_per_eV_per_atom_of_its_element": {"La 5d": 0.33, "La 4f": 0.085, "Ir 5d": 0.34, "Ge 4s": 0.081, "Ge 4p": 0.15, "P 3p": 0.26}}, "structure": {"origin_choice": 2, "cell": {"a": 4.19, "c": 9.531}, "sites": [["La", "2c", 0.25, 0.25, 0.3057], ["Ir", "2a", 0.75, 0.25, 0], ["Ge", "2c", 0.25, 0.25, 0.8674], ["P", "2c", 0.25, 0.25, 0.6254]], "relaxed_in": "r²SCAN", "starting_structure": "a calculated one from the Alexandria database"}, "ground_state": {"method": "r²SCAN", "program": "our DFT code", "energy_above_hull_meV_per_atom": 50, "magnetic_order": "none"}, "notes_on_the_results": {"notes": ["Part of La 5d lies far down, among the s bands, which pull its lower mark down to −9.3 eV, and can pull its centre too, which comes out at −3.21 eV, so neither is given as a value.", "Part of Ge 4p lies far down, among the s bands, which pull its lower mark down to −8.1 eV, and can pull its centre too, which comes out at −4.54 eV, so neither is given as a value.", "Within 1.5 eV of the Fermi level the density of states, per eV and atom and averaged over about 0.1 eV, is highest (0.72) at the lower end of that range. Within 1.5 eV of the Fermi level it is lowest (0.17) at −0.80 eV."]}, "run_times": {"this_property": ["Our DFT code, r²SCAN single point with density of states (8 atoms, 324 k-points, 1,792-point k-mesh for the density of states): 13 s on 16 vCPUs (AMD EPYC)."]}}